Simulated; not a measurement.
{"material": "amorphous SiO₂/largely crystalline HfO₂ with an oxide layer of 75% La and 25% Al", "family": "dipole layers between amorphous silica and largely crystalline hafnia", "design": {"dopant": "La", "codopant": "Al", "share": 25}, "added_cations_1e14_per_cm2": {"Al": 1.81, "La": 5.44}, "method": "Learned potentials made this structure. NEP89 quenched the two films, and PET-MAD relaxed them, and then, with every mass set to 25 u, melted the middle of the stack at 5000 K, held it at 3200 K for 4.5 ps, cooled it to 1400 K in 9 ps and then to 100 K, and relaxed it. r²SCAN at 500 eV (PAW, Γ point, dipole correction) then relaxed it for up to 12 steps, towards 0.12 eV/Å. Atoms tagged 0 stayed where the potentials put them, and those tagged 2 moved as one body. The undoped stacks' and crystalline oxides' values were calculated beforehand in the DFT code, with the same PAW files. A threshold shift is the vacuum step of a blank, which is the same stack with a layer of HfO₂, less this stack's.", "check_against_measurements": "This method missed its check: for six elements, differences between mean shifts were 0.32 V off, where 0.25 was allowed and predicting no change gives 0.44. That supports a large change's direction, and not its size. The other quantities are unchecked. Measured with Al alone, in other stacks: +40 mV for each 10¹⁴/cm² (Suarez-Segovia et al., IEEE Electron Device Letters), and +0.12 V for 0.56 nm of its oxide (Zheng et al., IEEE Transactions on Electron Devices, 2022).", "limits": "There is no silicon channel, gate metal or fixed charge, and the layer was put at the interface by hand. The potentials have no explicit long-range electrostatics. PET-MAD's energies favour large dipoles more than r²SCAN's do, so it probably exaggerates differences between layers. The slab's free faces can set its gap. The melt's height is fixed by an assumed volume for each oxide, which the added thickness mostly repeats.", "note": "This is one small glass. Its step scatters from glass to glass by 0.6 to 1.2 V, depending on the layer, so only the mean of many is a prediction. A state's shares are as the DFT code divides it among the atoms, and another division would give other shares.", "zero_of_the_shifts": "The blank only adds HfO₂ to HfO₂, which should shift nothing, yet its vacuum step lies 0.26 ± 0.05 V from that of the stack with no layer, for an unknown cause. So the zero of these shifts is unsure by about that much, and those from the blank were mostly more negative than the measured ones.", "threshold_shift_of_all_cells_V": {"mean": -0.486, "standard_error": 0.073, "cells": 128, "mean_from_the_stack_with_no_layer": -0.221}, "r2SCAN": {"vacuum_step_hafnia_less_silica_eV": 0.419, "slab_gap_eV": 2.711, "highest_filled_state_shares": {"Si": 0.0, "O": 0.95, "Hf": 0.04, "La": 0.01, "Al": 0.0}, "lowest_empty_state_shares": {"Si": 0.43, "O": 0.54, "Hf": 0.0, "La": 0.01, "Al": 0.03}, "threshold_shift_V": -1.815, "largest_force_left_eV_per_angstrom": 0.116, "dopants": {"Al": {"effective_coordination_number": 3.88, "oxygen_bond_angstrom": 1.777, "share_of_its_oxygens_on_Si": 0.38, "share_of_its_oxygens_on_Hf": 0.5}, "La": {"effective_coordination_number": 5.01, "oxygen_bond_angstrom": 2.399, "share_of_its_oxygens_on_Si": 0.17, "share_of_its_oxygens_on_Hf": 0.83}}, "Si_O_Si_bridges": 43, "oxygens_on_one_Si": 9, "O_O_bonds": 0}, "structure_from_the_learned_potentials": {"cell_angstrom": [10.5, 10.5, 29.0], "elements": "Si O O Si O O O O O O O O O O Si O O O O Si O Si O Si O O O Si O O Si O Si Si O O O O O Si O O Si Si Si Si Si O O O O O O Si Si O O O Si Si Si Si O O O O O O Si Si O O O O Hf O O Hf Hf O O Hf O O O O O Hf Hf O O Hf Hf O O Hf O O O O O Hf O O O Hf Hf Hf O O Hf O O O Hf O O O O O O O O Hf O Hf Hf Hf Hf O O O O O O O O Hf Hf Hf Hf O O O La Al La O O Al La O O La O O O La O La O O O O", "tags": "10011111001101001000000010101101100110010001010000011001001111001111100122122122222111111222112121112121222112121222112211221121211122121222111111111111111111111111", "positions_angstrom": [[5.552, 5.245, 9.804], [6.033, 1.217, 6.248], [3.886, 8.082, 8.564], [3.276, 5.052, 11.86], [1.763, 1.615, 12.376], [10.238, 7.502, 11.694], [10.315, 0.869, 9.173], [6.812, 4.922, 10.677], [4.447, 2.524, 7.975], [1.002, 2.716, 5.211], [3.59, 3.511, 12.106], [7.457, 8.044, 11.472], [8.086, 0.843, 7.934], [1.452, 7.921, 9.694], [3.244, 1.565, 8.504], [6.092, 9.52, 7.78], [1.688, 5.293, 11.638], [9.304, 9.105, 7.983], [6.905, 5.936, 5.977], [1.547, 9.244, 5.815], [5.449, 5.414, 8.227], [9.769, 4.477, 8.444], [0.288, 3.91, 7.344], [2.596, 6.413, 5.938], [8.212, 6.211, 13.035], [10.462, 9.365, 5.536], [8.182, 10.107, 10.161], [6.982, 0.121, 6.95], [2.686, 7.88, 14.675], [4.136, 5.438, 10.466], [2.14, 1.703, 5.826], [9.761, 1.555, 11.595], [3.422, 7.636, 13.283], [4.805, 9.402, 8.751], [7.857, 9.764, 5.882], [9.093, 3.21, 9.284], [0.85, 1.146, 18.155], [8.753, 5.523, 7.754], [1.642, 5.239, 5.34], [3.184, 1.952, 11.698], [5.622, 3.816, 6.075], [9.032, 7.354, 5.919], [8.516, 5.862, 6.19], [8.779, 7.611, 12.42], [4.952, 2.414, 6.424], [0.443, 0.656, 12.368], [9.152, 8.893, 6.348], [4.192, 6.049, 5.919], [2.104, 0.169, 5.274], [2.278, 7.878, 5.233], [9.487, 4.816, 5.329], [3.068, 1.851, 10.066], [8.717, 8.655, 13.617], [5.515, 5.344, 6.591], [2.284, 7.912, 8.315], [5.518, 9.411, 10.217], [2.138, 6.531, 7.493], [2.01, 1.713, 7.462], [9.038, 10.436, 8.85], [1.081, 8.344, 11.215], [0.4, 4.626, 10.921], [10.098, 2.173, 10.122], [3.814, 0.082, 8.342], [1.738, 9.137, 7.419], [10.475, 5.419, 9.576], [0.156, 0.147, 13.827], [2.412, 8.052, 12.078], [6.772, 10.363, 12.395], [6.938, 9.556, 11.012], [0.465, 4.179, 5.754], [3.65, 2.209, 5.476], [4.88, 8.301, 13.264], [7.213, 10.126, 23.722], [1.965, 3.115, 23.74], [6.949, 8.387, 19.638], [1.966, 10.12, 23.728], [4.409, 6.612, 23.789], [2.064, 8.361, 19.451], [5.838, 3.116, 22.248], [9.653, 3.119, 23.786], [7.213, 3.123, 23.716], [0.593, 10.121, 22.256], [9.654, 6.623, 23.78], [8.851, 1.675, 18.624], [9.657, 4.412, 11.928], [9.066, 9.663, 16.8], [0.895, 3.061, 20.009], [2.681, 2.677, 16.122], [6.682, 8.869, 13.839], [1.965, 6.623, 23.738], [4.409, 3.11, 23.784], [0.595, 3.122, 22.265], [2.28, 4.868, 19.643], [9.085, 4.501, 18.988], [9.978, 4.87, 21.97], [4.872, 3.158, 18.421], [2.001, 8.368, 21.776], [6.518, 10.232, 15.27], [5.935, 10.126, 20.194], [3.381, 4.298, 17.639], [7.25, 8.37, 21.771], [10.083, 6.383, 18.11], [9.976, 8.372, 21.964], [6.34, 8.93, 17.808], [2.004, 4.873, 21.783], [8.508, 8.371, 23.353], [3.257, 1.363, 23.361], [7.162, 1.188, 19.644], [3.257, 10.069, 19.502], [7.251, 4.878, 21.767], [2.271, 1.307, 19.673], [4.408, 10.113, 23.786], [0.739, 6.512, 20.082], [9.654, 10.121, 23.779], [8.504, 1.37, 23.35], [7.248, 1.371, 21.764], [4.375, 1.134, 12.331], [8.244, 6.945, 18.886], [9.977, 1.374, 21.966], [4.722, 1.364, 21.965], [0.798, 10.157, 20.182], [0.594, 6.744, 16.264], [4.727, 4.867, 21.973], [3.257, 8.362, 23.362], [6.343, 3.168, 20.054], [7.283, 5.092, 19.554], [8.505, 4.87, 23.353], [9.917, 10.241, 18.585], [5.839, 10.116, 22.254], [8.376, 9.897, 19.748], [2.681, 8.604, 17.419], [0.28, 8.372, 18.373], [2.001, 1.375, 21.776], [4.725, 8.364, 21.971], [7.158, 3.761, 13.481], [7.215, 6.622, 23.732], [5.951, 1.45, 18.101], [0.596, 6.621, 22.261], [5.844, 6.617, 22.259], [3.26, 4.864, 23.366], [10.333, 3.04, 18.225], [6.034, 6.633, 20.166], [3.546, 3.196, 20.0], [3.14, 6.619, 19.165], [0.148, 4.809, 14.9], [7.434, 9.142, 16.468], [6.942, 5.36, 15.65], [0.486, 2.963, 16.3], [0.731, 9.903, 11.333], [7.911, 4.68, 12.212], [4.319, 10.261, 17.258], [3.766, 6.023, 13.031], [0.872, 3.164, 10.344], [2.881, 6.356, 16.602], [2.602, 0.698, 15.641], [2.296, 4.462, 15.103], [8.912, 5.311, 16.429], [5.815, 1.828, 13.886], [4.68, 2.744, 15.655], [0.98, 9.473, 15.569], [6.994, 7.667, 15.505], [0.972, 4.879, 18.079], [6.219, 4.705, 17.885], [3.339, 1.786, 17.932]]}, "structure_after_r2SCAN": {"cell_angstrom": [10.5, 10.5, 29.0], "elements": "Si O O Si O O O O O O O O O O Si O O O O Si O Si O Si O O O Si O O Si O Si Si O O O O O Si O O Si Si Si Si Si O O O O O O Si Si O O O Si Si Si Si O O O O O O Si Si O O O O Hf O O Hf Hf O O Hf O O O O O Hf Hf O O Hf Hf O O Hf O O O O O Hf O O O Hf Hf Hf O O Hf O O O Hf O O O O O O O O Hf O Hf Hf Hf Hf O O O O O O O O Hf Hf Hf Hf O O O La Al La O O Al La O O La O O O La O La O O O O", "tags": "10011111001101001000000010101101100110010001010000011001001111001111100122122122222111111222112121112121222112121222112211221121211122121222111111111111111111111111", "positions_angstrom": [[5.482, 5.172, 9.804], [6.033, 1.217, 6.248], [3.886, 8.082, 8.564], [3.207, 4.99, 11.881], [1.672, 1.578, 12.321], [10.192, 7.466, 11.64], [10.328, 0.872, 9.12], [6.738, 4.831, 10.661], [4.447, 2.524, 7.975], [1.002, 2.716, 5.211], [3.521, 3.45, 12.127], [7.425, 8.05, 11.409], [8.086, 0.843, 7.934], [1.413, 7.912, 9.656], [3.244, 1.565, 8.504], [6.092, 9.52, 7.78], [1.628, 5.257, 11.652], [9.304, 9.105, 7.983], [6.905, 5.936, 5.977], [1.547, 9.244, 5.815], [5.449, 5.414, 8.227], [9.769, 4.477, 8.444], [0.288, 3.91, 7.344], [2.596, 6.413, 5.938], [8.151, 6.171, 12.925], [10.462, 9.365, 5.536], [8.186, 10.113, 10.144], [6.982, 0.121, 6.95], [2.658, 7.888, 14.6], [4.06, 5.345, 10.457], [2.14, 1.703, 5.826], [9.696, 1.547, 11.513], [3.382, 7.618, 13.212], [4.805, 9.402, 8.751], [7.857, 9.764, 5.882], [9.07, 3.2, 9.23], [0.476, 1.153, 17.967], [8.753, 5.523, 7.754], [1.642, 5.239, 5.34], [3.115, 1.899, 11.694], [5.622, 3.816, 6.075], [9.032, 7.354, 5.919], [8.516, 5.862, 6.19], [8.73, 7.576, 12.36], [4.952, 2.414, 6.424], [0.34, 0.634, 12.316], [9.152, 8.893, 6.348], [4.192, 6.049, 5.919], [2.104, 0.169, 5.274], [2.278, 7.878, 5.233], [9.487, 4.816, 5.329], [3.036, 1.853, 10.053], [8.671, 8.593, 13.575], [5.515, 5.344, 6.591], [2.284, 7.912, 8.315], [5.509, 9.443, 10.204], [2.138, 6.531, 7.493], [2.01, 1.713, 7.462], [9.045, 10.438, 8.844], [1.026, 8.322, 11.176], [0.346, 4.596, 10.933], [10.077, 2.172, 10.067], [3.814, 0.082, 8.342], [1.738, 9.137, 7.419], [10.445, 5.41, 9.59], [-0.04, 0.161, 13.751], [2.357, 8.008, 12.014], [6.764, 10.385, 12.356], [6.932, 9.576, 10.987], [0.465, 4.179, 5.754], [3.65, 2.209, 5.476], [4.841, 8.259, 13.078], [6.816, 10.102, 23.516], [1.568, 3.091, 23.533], [6.59, 8.355, 19.454], [1.568, 10.096, 23.521], [4.011, 6.588, 23.582], [1.677, 8.342, 19.276], [5.44, 3.091, 22.041], [9.255, 3.095, 23.579], [6.815, 3.098, 23.509], [0.195, 10.096, 22.049], [9.257, 6.598, 23.573], [8.474, 1.678, 18.432], [9.588, 4.347, 11.912], [8.741, 9.675, 16.627], [0.513, 3.051, 19.794], [2.358, 2.617, 15.936], [6.601, 8.83, 13.731], [1.568, 6.598, 23.531], [4.011, 3.086, 23.577], [0.197, 3.098, 22.058], [1.917, 4.809, 19.453], [8.745, 4.509, 18.899], [9.58, 4.846, 21.764], [4.531, 3.116, 18.204], [1.604, 8.344, 21.569], [6.274, 10.175, 15.147], [5.554, 10.093, 19.972], [3.015, 4.26, 17.479], [6.852, 8.346, 21.564], [9.739, 6.374, 17.959], [9.578, 8.347, 21.758], [5.96, 8.864, 17.619], [1.607, 4.848, 21.576], [8.11, 8.346, 23.146], [2.86, 1.339, 23.154], [6.791, 1.159, 19.454], [2.863, 10.05, 19.319], [6.854, 4.854, 21.56], [1.899, 1.302, 19.479], [4.011, 10.088, 23.58], [0.326, 6.505, 19.86], [9.257, 10.096, 23.572], [8.107, 1.346, 23.143], [6.851, 1.347, 21.558], [4.287, 1.053, 12.312], [7.86, 6.924, 18.621], [9.579, 1.349, 21.759], [4.324, 1.339, 21.758], [0.412, 10.135, 19.984], [0.251, 6.756, 16.048], [4.329, 4.842, 21.766], [2.86, 8.338, 23.155], [5.962, 3.146, 19.839], [6.92, 5.062, 19.381], [8.107, 4.846, 23.146], [9.55, 10.263, 18.418], [5.441, 10.092, 22.047], [7.997, 9.882, 19.549], [2.315, 8.55, 17.262], [-0.089, 8.381, 18.162], [1.604, 1.351, 21.57], [4.327, 8.34, 21.764], [7.055, 3.762, 13.483], [6.817, 6.597, 23.525], [5.612, 1.41, 17.89], [0.198, 6.597, 22.054], [5.446, 6.592, 22.052], [2.863, 4.839, 23.16], [9.944, 3.059, 18.009], [5.673, 6.606, 19.959], [3.181, 3.148, 19.808], [2.749, 6.587, 19.026], [-0.159, 4.736, 14.718], [7.131, 9.092, 16.372], [6.683, 5.269, 15.54], [0.215, 2.911, 16.108], [0.662, 9.877, 11.291], [7.824, 4.62, 12.179], [3.956, 10.206, 17.116], [3.726, 5.992, 13.009], [0.839, 3.162, 10.304], [2.537, 6.292, 16.464], [2.342, 0.65, 15.47], [2.017, 4.393, 14.874], [8.673, 5.063, 16.338], [5.672, 1.793, 13.928], [4.44, 2.761, 15.577], [0.657, 9.343, 15.499], [6.826, 7.615, 15.366], [0.621, 4.862, 17.867], [5.882, 4.665, 17.675], [2.988, 1.751, 17.744]]}, "run_times": ["melt and quench of 2 cells with the learned potential PET-MAD, 64 runs (164 atoms): 2,437 to 4,564 s each on 4 vCPUs (AMD EPYC, Intel Xeon).", "r²SCAN relaxation, 128 runs (164 atoms): 139 to 1,220 s each on 16 vCPUs (AMD EPYC, Intel Xeon).", "HSE06 single point, 4 runs (164 atoms): 522 to 1,167 s each on 16 vCPUs (AMD EPYC, Intel Xeon)."]}